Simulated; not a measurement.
{"formula": "MoS2", "space_group": "P-6m2", "property": "Raman spectrum", "method": {"name": "harmonic modes at Γ, from force constants by displacements in r²SCAN+rVV10, and Born charges and Raman tensors by perturbation theory in r²SCAN, with Placzek's formula for a powder's areas at 532 nm and 300 K, off resonance", "program": "The DFT code, with our own scripts for the modes, their symmetries and their areas", "known_error": "In our tests on 40 insulators, half of 110 measured Raman lines were met within 1.4%, and nine in ten within 7%; the line of largest area was the one that is measured strongest in 8 of 10 crystals (whose spectra we took from memory), and no efficiency was set against a measured one."}, "notes": ["Strongest means of largest area. Widths aren't calculated, and a narrow line may stand taller.", "Polar modes are given at their transverse frequencies, with only the Raman area that is scattered within about 15 cm⁻¹ of those. Their longitudinal and oblique waves scatter at other frequencies, and are left out of the lines, the total and the shares.", "Stability away from Γ wasn't calculated.", "The remaining notes are on the crystal's structure and ground state.", "The gap in r²SCAN+rVV10 is typically 20 to 30% too narrow, by our tests."], "caution": "Some of these results are doubtful; see the notes after them.", "structure": {"cell": {"a": 3.171, "c": 6.81}, "sites": [["Mo", "1a", 0, 0, 0], ["S", "2h", "1/3", "2/3", 0.2285]], "relaxed_in": "r²SCAN+rVV10", "starting_structure": "a calculated one from the Alexandria database"}, "values": {"lines_allowed_by_symmetry": 3, "strongest_line_cm-1": 385, "strongest_line_percent_of_area": 69, "strongest_line_efficiency_1e-9_per_cm_per_sr": 1700, "total_efficiency_1e-9_per_cm_per_sr": 2400, "lines": [{"frequency_cm-1": 284, "symmetry": "E″", "area_percent_of_strongest": 1, "kinetic_energy_and_motion": "S 100%"}, {"frequency_cm-1": 385, "symmetry": "E′", "area_percent_of_strongest": 100, "kinetic_energy_and_motion": "S 60%, Mo 40%"}, {"frequency_cm-1": 414, "symmetry": "A1′", "area_percent_of_strongest": 45, "kinetic_energy_and_motion": "S 100%"}], "optical_modes_by_where_symmetry_allows_them": {"Raman": "A1′ + E″", "infrared": "A2″", "Raman and infrared": "E′"}, "mean_electronic_permittivity": 10.25}, "measured": ["Measured on MoS2 (P63/mmc): electronic permittivity 6.2 (single crystal, along c, oscillator fit to polarized infrared reflectance).", "Measured on MoS2 (2H, P63/mmc): electronic permittivity 15.2 (in the basal plane, 298 K, Lorentz oscillator reflectance fit)."], "ground_state": {"method": "r²SCAN+rVV10", "program": "dft", "energy_above_hull_meV_per_atom": 25, "magnetic_order": "none"}, "notes_on_the_results": {"notes": ["With a least direct gap of only 1.79 eV in r²SCAN+rVV10, the Raman strengths are rough, and in our test a gap of 1.2 eV gave ZnO the wrong strongest line. They grow fast as a gap narrows, so any error in the gap shows in them, and a laser of 2.33 eV that is near the real gap, or above it, gives other strengths, by resonance.", "The remaining notes are on the crystal's structure and ground state.", "In a separate calculation of its elastic constants at 0 K, a strain lowered the structure's energy, so it came out mechanically unstable. These values are for it undistorted.", "The crystal lies 25 meV per atom above another structure of this formula, a measured one (COD 1531960) in space group P6_3/mmc."]}, "run_times": {"this_property": ["r²SCAN+rVV10 finite-difference Γ-point phonons with their ground state (3 atoms, 324 k-points): 28 s on 4 vCPUs (Intel Xeon).", "r²SCAN DFPT permittivity and Born charges with their ground state (3 atoms, 324 k-points, further k-points of its own for the field's response): 11 s on 4 vCPUs (AMD EPYC).", "r²SCAN DFPT Raman tensors and χ⁽²⁾ with their ground state (3 atoms, 196 k-points, 500-point k-mesh for the density and further k-points of its own for the field's response): 33 s on 16 vCPUs (AMD EPYC).", "Together these used 11 vCPU-minutes."]}}